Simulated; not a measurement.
{"film": "amorphous Ga–Zn oxide (Ga:Zn = 1:2)", "defect": "one added H", "method": "Plane-wave PAW DFT in VASP 6.6.1, with the potentials In_d, Ga_d_GW, Zn, O and H, at 450 eV, in a periodic amorphous cell of about 72 metal atoms, made self-consistent at the one k-point (¼, ¼, ¼). Each run begins with a rough one in PBEsol, which in a charged cell gives a BRMIX warning, as it starts from neutral atoms. Every run is a single point at a structure that r²SCAN relaxed in our DFT code, in a cell that a learned potential had quenched. A defect's structure is a minimum from a search about one site. It needn't be the lowest there, nor its charge the stable one. The cell has one defect for about 100 O, and a uniform background cancels any charge. Its O are matched to the perfect film's by the least movement, which also names any vacant site, and a distance from the defect is from the nearest of that site and its H. r²SCAN and LAK are meta-GGAs, and HSE06 is a screened hybrid. A shift is a core electron's binding energy, as XPS sees it, less its element's mean in the perfect cell. An initial-state shift has no hole, and is that of the depth of r²SCAN's 1s level, for the metals too. A shift with the hole comes from the cost in total energy of taking an electron from one atom's O 1s, In 3d, Ga 2p or Zn 2p shell and out of the cell, while the valence electrons relax, without spin, and the atoms and the other core electrons are held. That cost less the 1s level's depth is set against its mean over eight O, or two atoms of that metal, drawn at random from the perfect cell, and the difference is added to the initial-state shift. A defect's cell is aligned with the perfect one on the levels of the half of the atoms that lie furthest from the defect. The atoms described are any hydroxyl's O, the nearest metal to any H on metal and, where electrons are trapped, the nearby metal or pair of metals whose spheres gain most s electrons in r²SCAN. Beside an H, those must also match the metals that hold the electrons in our DFT code. If that leaves no O or no metal, the most changed one is added, which is that within 4 Å whose 1s level the defect moves most, up or down. In, Ga and Zn count as bonded to O within 2.65, 2.35 and 2.5 Å, and to H within 2.45, 2.2 and 2.25, and H to O within 1.3.", "film's_making": "The film is modelled by 7 cubic, periodic and stoichiometric cells of 156 atoms, with no surface and no hydrogen of their own. A learned potential cooled each from a melt, at 30 K/ps from 1,900 to 700 K, at no pressure. Most compositions were cooled more slowly, but those like this one then tend to crystallise. 1 more of this film's cells was dropped for beginning to crystallise. r²SCAN relaxed the cells to zero pressure, though a cube keeps a shear stress of about 1 GPa, and aged them: it put a vacancy (neutral, and +2) or a proton at each O, or a hydride beside each metal atom, relaxed, undid that and relaxed again, and kept any form that was over 0.04 eV lower with no O–O or metal–metal bond. A wider search can still find lower ones. A sputtered or ALD film isn't made so, and its structure may differ.", "known_errors": "An initial-state shift can have the wrong sign beside a defect: in our first 450 or so defects, r²SCAN's hole added 0.4 to 1.0 eV at a hydroxyl, and took 0.3 to 1.0 eV from a metal with trapped electrons, 0.2 ± 0.1 from a hydride's metal and 0.1 ± 0.2 from an O beside a vacancy. Beside a charged defect that was alone, with no free carriers, the shifts would be roughly 0.2 eV higher for each positive charge and lower for each negative one, which can be 100% of them, and that isn't added. The few drawn atoms leave the zero of the shifts with a hole unsure by about 0.04 eV, or 8% of a shift of 0.5 eV. In five defects' cells, a cutoff of 600 eV or four k-points moved r²SCAN's shifts by at most 0.01 eV, or 2% of their mean size. Between gases, such shifts were within about 5% of those of PySCF with all electrons, though each metal had only two or three gases. No larger cell was tried, and no second code has repeated a film.", "lab_check": "Against hydroxyls' measured O 1s shifts in eight crystalline hydroxides and oxyhydroxides, r²SCAN's were 14% (0.16 eV) off on average, mostly too small, which passes our bar of 25%. LAK's and HSE06's were 12% off. In amorphous InGaZnO₄, ZnGa₂O₄ and ZnAl₂O₄, seven separations of O 1s from a metal's line, less the same in that metal's own oxide, were 92% (0.23 eV) off in r²SCAN, which misses that bar, though the sources themselves scatter by 0.1 to 0.3 eV. The shifts of metal–metal bonds in GaSe and InSe had the right sign and were 33% too small, but are too few for a test. No shift at a vacancy or a hydride was checked.", "series": "XPS shifts: added H atoms in amorphous Ga–Zn oxide (Ga:Zn = 1:2)", "cell": {"name": "cell 2, site 131", "atoms_with_no_defect": "Ga24 Zn48 O84", "side_Å": 12.45, "film's_density_g/cm³": 5.14}, "charge": "−1", "hydrogen_is": "H on metal", "atoms_within_4_Å_of_the_defect_or_described_below,_by_their_numbers_in_this_cell,_xyz_in_Å": "H 156: 0.00 0.00 0.00; Zn 26: -1.42 -0.83 0.00; Zn 53: 1.59 -0.39 0.74; O 98: 0.56 0.52 2.34; O 104: -0.91 -1.68 -1.88; O 79: 2.53 0.59 -0.66; O 131: -0.12 1.54 -2.21; O 112: 1.50 -2.25 -0.24; O 110: -2.64 0.71 -0.60; Ga 2: 1.57 1.80 -1.52; O 143: -1.22 -1.86 1.81; Ga 23: -1.57 2.12 -1.17; Ga 4: 0.88 -2.19 -1.98; O 84: -0.93 2.93 0.36; Zn 37: -0.77 -0.13 -3.16; Ga 18: -0.31 -0.93 3.12; Ga 0: -0.12 2.25 2.56; O 130: 1.30 -0.92 -3.23; Zn 29: -3.24 1.20 1.22; O 116: -3.01 -2.14 -0.13; O 96: 3.32 -0.87 1.85; O 152: -2.07 2.21 2.54; Zn 68: -0.92 -3.70 1.13", "about_this_form": ["This form came from a search for H on metal, which usually isn't the lowest at this charge: in r²SCAN a hydroxyl beside a metal–metal bond is often lower."], "atoms": [{"line": "O 1s of atom 98", "is": "the most changed O within 4 Å", "neighbours_(and_how_many_O_each_metal_has)": "Ga at 1.86 Å (4 O), Ga at 1.88 Å (4 O), Zn at 2.11 Å (4 O)", "from_the_defect_Å": 2.46, "in_the_perfect_film": "Ga at 1.88 Å (4 O), Ga at 1.93 Å (5 O), Zn at 2.03 Å (4 O)", "moved_from_there_Å": 0.43, "initial-state_shift_in_r²SCAN_eV": -0.18, "of_which_the_change_from_the_perfect_film_eV": -0.57, "shift_with_the_hole_eV": {"r²SCAN": -0.12, "LAK": -0.1, "HSE06": -0.11}}, {"line": "Zn 2p of atom 26", "is": "the nearest metal to an H on metal", "neighbours": "O at 2.05, 2.06, 2.09 and 2.12 Å; H at 1.64 Å; nearest metal Ga at 2.81 Å", "from_the_defect_Å": 1.64, "in_the_perfect_film": "O at 1.94, 1.95, 2.01 and 2.02 Å; nearest metal Ga at 2.73 Å", "moved_from_there_Å": 0.3, "initial-state_shift_in_r²SCAN_eV": 0.1, "of_which_the_change_from_the_perfect_film_eV": -0.17, "shift_with_the_hole_eV": {"r²SCAN": -0.28, "LAK": -0.28, "HSE06": -0.33}}], "other_atoms_within_4_Å": {"columns": "the atom (and its neighbours), its distance from the defect in Å, its initial-state shift in r²SCAN, and the change in that from the perfect film, in eV", "rows": ["Zn 53 (4 O and 1 H, was 4 O) 1.79 0.04 -0.14", "O 104 (Ga2Zn2) 2.68 0.03 -0.23", "O 79 (GaZn2) 2.68 -0.27 -0.16", "O 131 (Ga2Zn2, was Ga2Zn) 2.70 0.41 0.11", "O 112 (Ga2Zn) 2.72 0.21 -0.26", "O 110 (GaZn3) 2.79 0.17 -0.32", "Ga 2 (4 O) 2.83 0.25 0.06", "O 143 (GaZn3) 2.87 0.03 -0.30", "Ga 23 (4 O) 2.88 -0.30 -0.06", "Ga 4 (4 O) 3.08 0.08 -0.14", "O 84 (GaZn2, was Ga2Zn2) 3.09 -0.27 -0.28", "Zn 37 (5 O) 3.26 -0.05 -0.05", "Ga 18 (4 O) 3.27 -0.15 -0.23", "Ga 0 (4 O, was 5 O) 3.41 0.29 -0.16", "O 130 (GaZn3) 3.60 -0.24 -0.15", "Zn 29 (4 O) 3.67 0.23 -0.05", "O 116 (GaZn3) 3.70 -0.74 0.02", "O 96 (GaZn3) 3.90 0.12 -0.12", "O 152 (GaZn3) 3.95 0.37 -0.01", "Zn 68 (4 O) 3.98 0.07 -0.01"]}, "initial-state_shifts_in_r²SCAN_of_the_cell's_84_O": {"mean_change_from_the_perfect_film_of_the_12_within_4_Å_eV": -0.19, "greatest_eV": {"here": 0.87, "at_the_same_sites_in_the_perfect_film": 0.9}, "number_over_+0.8_eV": {"here": 2, "at_the_same_sites_in_the_perfect_film": 3}}, "rough_addition_to_the_shifts_beside_the_defect_if_it_were_alone,_with_no_background_or_free_carriers,_as_a_point_charge_in_the_film's_calculated_static_permittivity_eV": -0.25, "mean_seconds_for_one_hole_on_16_vCPUs,_with_the_last_two_starting_from_r²SCAN's_orbitals": {"the start in PBEsol": 196, "r²SCAN": 256, "LAK": 322, "HSE06": 2153}, "run_times": ["r²SCAN ground state, with core levels and field gradients, in VASP, 2 runs (156 to 157 atoms): 372 to 499 s each on 16 vCPUs (Intel Xeon).", "single points with a core hole in r²SCAN, then LAK, then HSE06, in VASP, 2 runs (157 atoms): 2,333 to 3,525 s each on 16 vCPUs (AMD EPYC, Intel Xeon).", "LAK ground state, with core levels and field gradients, in VASP (157 atoms): 539 s on 16 vCPUs (Intel Xeon).", "HSE06 ground state, with core levels and field gradients, in VASP (157 atoms): 2,405 s on 16 vCPUs (AMD EPYC)."]}